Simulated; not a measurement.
{"formula": "Cs2KYF6", "space_group": "Fm-3m", "property": "large polarons", "method": {"name": "r²SCAN, by Fröhlich's model and Feynman's solution of it, from the band masses, the Born charges and the vibrations at Γ", "program": "dft", "known_error": "In our tests on six simple semiconductors and halides, the electrons' coupling lay within 20% of the value that follows from measurements in five (listed by Devreese, arXiv:cond-mat/0004497) and was half of it in CuCl (whose measured phonon we took from memory), and holes, edges of d or f bands and compounds of Pb, Bi or Po weren't tested."}, "notes": ["Masses are in electron masses, at the polar phonons' energy from each band edge, and α is the Fröhlich coupling. The model leaves out short-range forces, which can trap a carrier whatever its α.", "The remaining notes are on the crystal's structure and ground state.", "The gap of a halide in r²SCAN is typically 25 to 35% too narrow, by our tests."], "caution": "Some of these results are doubtful; see the notes after them.", "structure": {"cell": {"a": 9.436}, "sites": [["Cs", "8c", 0.25, 0.25, 0.25], ["K", "4a", 0, 0, 0], ["Y", "4b", 0.5, 0.5, 0.5], ["F", "24e", 0.2704, 0, 0]], "relaxed_in": "r²SCAN", "starting_structure": "a measured one from the Crystallography Open Database"}, "values": {"electron_frohlich_coupling": null, "electron_polaron_binding_meV": null, "electron_polaron_mass_m_e": null, "hole_frohlich_coupling": null, "hole_polaron_binding_meV": null, "hole_polaron_mass_m_e": null, "mean_longitudinal_polar_phonon_meV": null}, "ground_state": {"method": "r²SCAN", "program": "dft", "energy_above_hull_meV_per_atom": 0, "magnetic_order": "none"}, "notes_on_the_results": {"notes": ["A vibration at Γ is imaginary, at 47i cm⁻¹, so the crystal would distort. That vibration's kinetic energy is 100% F.", "ε∞ is 2.14. What follows is for the undistorted crystal, and leaves out any vibration that stays imaginary with the long wave's own field. By the others, 1/ε∞ − 1/ε₀, as a mean over directions, is 0.394. The longitudinal polar modes that screen most lie between 10 and 58 meV. One mean stands for them only roughly. Of all this, only ε∞ counts as a value.", "Electrons, at Γ: the conductivity mass is 0.48, and α uses ⟨√m⟩² = 0.48. Summed over the polar modes, α is 6.50, and with a mean phonon of 26 meV the length √(ħ/2mω) is 17.4 Å. The polaron is bound by 195 meV, and its mass is 4.7. The polaron's binding and mass are unsure, since so strongly coupled a carrier may well trap itself and hop, which a large polaron's model doesn't describe. None of these numbers for the electrons counts as a value, since the crystal would distort.", "Holes, at Γ: the conductivity mass is 8.0, and α uses ⟨√m⟩² = 9.6, over 3 bands. Summed over the polar modes, α is 29.08, and with a mean phonon of 26 meV the length √(ħ/2mω) is 3.9 Å. The polaron is bound by 2440 meV, and its mass is 190000. With the band's anisotropy, the coupling is taken to add to the polaron's mass as α = 33.32 would in a round band. The bands' mixing, which is left out, would make the polaron heavier. By direction and band, the masses run from about 5.3 to 77 or more, so one mass stands for them only roughly. The polaron's binding and mass are unsure, since so strongly coupled a carrier may well trap itself and hop, which a large polaron's model doesn't describe. None of these numbers for the holes counts as a value, since the crystal would distort."]}, "run_times": {"this_property": ["r²SCAN DFPT Γ-point phonons, permittivity and Born charges with their ground state (10 atoms, 4×4×4 k-mesh, further k-points of its own for the field's response): 16 s on 16 vCPUs (AMD EPYC).", "r²SCAN single point with band energies (10 atoms, 4×4×4 k-mesh, bands at 49 k-points): 8 s on 4 vCPUs (AMD EPYC).", "Together these used 4.8 vCPU-minutes."]}}